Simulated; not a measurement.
{"formula": "La3As2Se", "space_group": "P-3m1", "property": "plasma frequency and Fermi velocity", "method": {"name": "r²SCAN+rVV10", "program": "The DFT code and BoltzTraP2 26.3.1", "known_error": "In our tests on 28 metals, its plasma frequencies missed the measured ones by 13% in the median and were mostly too high, most of all in the magnets Fe and FeSn, at 1.7 and 2.6 times the measured."}, "notes": ["BoltzTraP2 interpolated the bands from 303 irreducible k-points. The sums over the Fermi surface are at 300 K, without spin–orbit coupling. The plasma frequency is Drude's, unscreened. All electrons are taken to have one mean free path λ, which isn't calculated. Correlations that make electrons heavier are left out."], "caution": "The crystal's structure or ground state is in some doubt; see the notes after the results.", "values": {"plasma_frequency_eV": 3.54, "rms_fermi_velocity_1e5_m_per_s": 6.74, "resistivity_times_mean_free_path_1e-16_ohm_m2": 27.1, "lowest_plasma_frequency_eV": 3.16, "highest_plasma_frequency_eV": 3.71, "resistivity_times_mean_free_path_along_best_axis_1e-16_ohm_m2": 24.9, "resistivity_times_mean_free_path_along_worst_axis_1e-16_ohm_m2": 33.0}, "structure": {"cell": {"a": 4.344, "c": 10.655}, "sites": [["La", "1a", 0, 0, 0], ["La", "2d", "1/3", "2/3", 0.3259], ["As", "2d", "1/3", "2/3", 0.8311], ["Se", "1b", 0, 0, 0.5]], "relaxed_in": "r²SCAN+rVV10", "starting_structure": "a calculated one from the Open Quantum Materials Database"}, "ground_state": {"method": "r²SCAN+rVV10", "program": "dft", "energy_above_hull_meV_per_atom": 8, "magnetic_order": "none"}, "notes_on_the_results": {"notes": ["The plasma frequency is 3.71 eV in the ab plane and 3.16 along c, with a root mean square of 3.54. On their own k-mesh, these sums have 0.31 states per eV and atom at the Fermi level.", "The resistivity times λ is 24.9 × 10⁻¹⁶ Ω m² in the ab plane and 33.0 along c, with a harmonic mean of 27.1.", "The remaining notes are on the crystal's structure and ground state.", "The crystal lies 8 meV per atom above another structure of this formula, one from Alexandria in space group Immm."]}, "run_times": {"this_property": ["r²SCAN+rVV10 single point with band energies (6 atoms, 243 k-points, bands at 60 k-points): 11 s on 4 vCPUs (AMD EPYC).", "r²SCAN+rVV10 single point with band energies, 4 runs (6 atoms, 243 k-points): from 8 s (bands at 119 k-points) to 13 s (bands at 320 k-points) on 16 vCPUs (AMD EPYC), summing to 41 s.", "BoltzTraP2, band interpolation and Boltzmann transport, 3 runs (6 atoms, 2 bands): from 3 s (119 irreducible k-points) to 5 s (303 irreducible k-points) on 4 vCPUs (AMD EPYC), summing to 13 s.", "Together these used 13 vCPU-minutes."]}}